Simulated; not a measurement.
{"formula": "SrFe3(CO3)4", "space_group": "R3", "property": "effective masses", "method": {"name": "r²SCAN+U without spin–orbit coupling or phonons, as the bare bands' conductivity masses, averaged over each edge's carriers at 300 K", "program": "The DFT code and BoltzTraP2 26.3.1"}, "notes": ["A carrier's mass is the harmonic mean over directions.", "The distance to the next band is the least at one k-point, among the states within 0.1 eV of the edge.", "The masses are averaged over magnetic domains.", "The moments are held in their order, which a real crystal may have lost at 300 K. Another order, even of nearly the same energy, can halve or double a heavy mass.", "Values are capped at 50 mₑ. A heavier mass is only rough, and the interpolation's noise can make it far too light.", "These masses can depend strongly on the U, and with the same U two codes differed by a quarter in one of our tests. Real carriers in such a crystal may hop as small polarons, which are left out.", "The remaining notes are on the crystal's structure and ground state.", "In our tests on oxides, the gap in r²SCAN with a U missed measured ones by 0.5 eV on average, and was about as often too wide as too narrow.", "r²SCAN+U can choose the wrong magnetic order, or give one to a crystal that really has none.", "With a U, an order of the d orbitals can distort a crystal far more than it really does."], "caution": "Some of these results are doubtful; see the notes after them.", "structure": {"cell": {"a": 9.673, "c": 8.084}, "sites": [["Sr", "3a", 0, 0, 0], ["Fe", "9b", 0.008, 0.5469, 0.0236], ["C", "3a", 0, 0, 0.527], ["C", "9b", 0.1232, 0.3361, 0.8605], ["O", "9b", 0.0017, 0.1934, 0.206], ["O", "9b", 0.016, 0.5959, 0.5452], ["O", "9b", 0.1219, 0.4435, 0.5], ["O", "9b", 0.134, 0.1323, 0.5274]], "relaxed_in": "r²SCAN+U (U = 2.5 eV on Fe)", "starting_structure": "a calculated one from the Alexandria database"}, "values": {"electron_mass_mₑ": 8.8, "electron_masses_by_direction_mₑ": {"in the ab plane": 7.9, "along c": 12}, "electron_density_of_states_mass_mₑ": 8.0, "effective_density_of_conduction_states_at_300_K_per_cm3": 5.7e+20, "distance_to_the_next_conduction_band_of_its_spin_eV": 0.03, "hole_mass_mₑ": "over 50", "hole_masses_by_direction_mₑ": {"in the ab plane": "over 50", "along c": "over 50"}, "hole_density_of_states_mass_mₑ": 26, "effective_density_of_valence_states_at_300_K_per_cm3": 3.4e+21, "distance_to_the_next_valence_band_of_its_spin_eV": 0.01}, "ground_state": {"method": "r²SCAN+U", "program": "dft", "energy_above_hull_meV_per_atom": 27, "magnetic_order": "antiferromagnetic"}, "notes_on_the_results": {"notes": ["Holes: 140 mₑ in the ab plane and 94 along c, with a harmonic mean of 120. Their density-of-states mass, with all bands and valleys, is 26.2 mₑ. At the edge's own wavevector, the next band of its spin lies 0.07 eV lower. Among the states within 0.1 eV of the edge, that vertical distance falls to about 0.01 eV.", "The magnetic cell is twice as large as the crystal's primitive cell. That folds the bands, so the next band can be the same one, brought from another wavevector.", "The remaining notes are on the crystal's structure and ground state.", "The crystal's relaxation began in space group R32 with 20 atoms in the primitive cell, and didn't keep that symmetry."], "on_the_method": {"known_error": "We have no test on magnets or on bands as narrow as its electrons' and holes', whose masses depend strongly on the functional and the U, and whose real carriers often hop as small polarons."}}, "run_times": {"this_property": ["r²SCAN+U single point with band energies, 5 runs (40 atoms, 88 k-points, spin-polarised): from 84 s (bands at 1 k-point) to 6.6 min (bands at 71 k-points) on 16 vCPUs (AMD EPYC), summing to 26 min.", "BoltzTraP2, band interpolation and Boltzmann transport (40 atoms, 18 bands, 334 irreducible k-points): 4 s on 4 vCPUs (AMD EPYC).", "Together these used 7.1 vCPU-hours."]}}